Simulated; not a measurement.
{"formula": "Pt8In2Sb", "space_group": "P4/mmm", "property": "plasma frequency and Fermi velocity", "method": {"name": "r²SCAN", "program": "The DFT code and BoltzTraP2 26.3.1", "known_error": "In our tests on 28 metals, its plasma frequencies missed the measured ones by 13% in the median and were mostly too high, most of all in the magnets Fe and FeSn, at 1.7 and 2.6 times the measured."}, "notes": ["BoltzTraP2 interpolated the bands from 4777 irreducible k-points. The sums over the Fermi surface are at 300 K, without spin–orbit coupling. The plasma frequency is Drude's, unscreened. All electrons are taken to have one mean free path λ, which isn't calculated. Correlations that make electrons heavier are left out."], "values": {"plasma_frequency_eV": 3.21, "rms_fermi_velocity_1e5_m_per_s": 3.7, "resistivity_times_mean_free_path_1e-16_ohm_m2": 21.6, "lowest_plasma_frequency_eV": 3.03, "highest_plasma_frequency_eV": 3.3, "resistivity_times_mean_free_path_along_best_axis_1e-16_ohm_m2": 20.4, "resistivity_times_mean_free_path_along_worst_axis_1e-16_ohm_m2": 24.5}, "structure": {"cell": {"a": 4.021, "c": 11.586}, "sites": [["Pt", "2e", 0, 0.5, 0.5], ["Pt", "2g", 0, 0, 0.328], ["Pt", "4i", 0, 0.5, 0.1534], ["In", "2h", 0.5, 0.5, 0.3268], ["Sb", "1a", 0, 0, 0]], "relaxed_in": "r²SCAN", "starting_structure": "a calculated one, made by putting other elements into a structure from the Materials Project or the Crystallography Open Database and relaxing it with the learned potential PET-OMat"}, "ground_state": {"method": "r²SCAN", "program": "dft", "energy_above_hull_meV_per_atom": 0, "magnetic_order": "none"}, "notes_on_the_results": {"notes": ["The plasma frequency is 3.30 eV in the ab plane and 3.03 along c, with a root mean square of 3.21. On their own k-mesh, these sums have 0.49 states per eV and atom at the Fermi level.", "The resistivity times λ is 20.4 × 10⁻¹⁶ Ω m² in the ab plane and 24.5 along c, with a harmonic mean of 21.6."]}, "run_times": {"this_property": ["r²SCAN single point with band energies (11 atoms, 256 k-points, bands at 50 k-points): 25 s on 4 vCPUs (AMD EPYC).", "r²SCAN single point with band energies, 15 runs (11 atoms, 256 k-points): from 10 s (bands at 115 k-points) to 31 s (bands at 955 k-points) on 16 vCPUs (AMD EPYC), summing to 6.2 min.", "BoltzTraP2, band interpolation and Boltzmann transport, 5 runs (11 atoms, 9 bands): from 4 s (50 irreducible k-points) to 22 s (1,734 irreducible k-points) on 4 vCPUs (Intel Xeon), summing to 43 s.", "BoltzTraP2, band interpolation and Boltzmann transport (11 atoms, 9 bands, 4,777 irreducible k-points): 1.7 min on 32 vCPUs (AMD EPYC).", "Together these used 2.6 vCPU-hours."]}}